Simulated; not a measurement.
{"formula": "Cs4(O2)6Cl", "space_group": "Im-3", "property": "magnetic ground state among collinear orders", "method": {"name": "r²SCAN", "program": "dft", "known_error": "On insulators without a U in our tests, it told rightly whether a magnet has a net moment or is an antiferromagnet in 124 of 135, missed measured ordered moments by 0.4 μB on average, and gave an order to 9 of 22 that really have none. Its competing phases and elements may have used any of our builds. Put on one zero, their energies agreed within 0.13 meV per atom in nine of ten, but about one magnetic run in fifty ended in another state."}, "notes": ["The moments are spins alone, and a site's is that within a sphere whose radius is about 0.4 of its atom's shortest bond."], "caution": "Some of these results are doubtful; see the notes after them.", "values": {"magnetic_order": "ferromagnetic", "kind_of_order_is_decided_in_this_method": false, "net_moment_μB_per_formula_unit": 3.0, "magnetisation_T": 0.091, "site_moments_μB": {"O": 0.16}, "list_of_orders": [{"order": "spins opposed in none of the O–O pairs at 2.04 Å and 2/3 at 3.63 Å", "energy_meV_per_magnetic_atom": 0.0}, {"order": "parallel spins", "energy_meV_per_magnetic_atom": 0}, {"order": "spins opposed in none of the O–O pairs at 2.04 Å and all at 3.63 Å", "energy_meV_per_magnetic_atom": 0.1}, {"order": "spins opposed in none of the O–O pairs at 2.04 Å and 1/3 at 3.63 Å", "energy_meV_per_magnetic_atom": 0.1}]}, "structure": {"cell": {"a": 9.151}, "sites": [["Cs", "8c", 0.25, 0.25, 0.25], ["Cl", "2a", 0, 0, 0], ["O", "24g", 0, 0.1113, 0.4311]], "relaxed_in": "r²SCAN", "starting_structure": "a calculated one from the Alexandria database"}, "ground_state": {"method": "r²SCAN", "program": "dft", "energy_above_hull_meV_per_atom": 56}, "notes_on_the_results": {"notes": ["By their coarse meshes of k-points, the list's energies can be several meV off.", "The magnetic order is undecided, since the lowest states are too close to rank with confidence. One of them has a net moment of 1.0 μB per formula unit, and the values are for another.", "This is the lowest state found from 11 collinear starts. The list's distances and energies, per O, are from rougher runs with fewer k-points, on the structure relaxed from parallel spins. With the full k-points, and relaxed only where that promised a gain, the best other state lies within 0.1 meV per O of it. In the rougher runs, an opposed order at +0.1 meV per O has a gap in r²SCAN that is 0.27 eV wider than parallel spins'. The list leaves out further states, from +20 up.", "Where a spin is spread over several atoms, as here, the gap in r²SCAN was typically about half of HSE06's in our tests."]}}